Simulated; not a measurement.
{"formula": "Cs4CaSn3Cl12", "space_group": "Im-3m", "property": "band gap", "method": {"name": "HSE06, without phonons or spin–orbit coupling, but for the values that name the coupling", "program": "dft", "known_error": "In our tests on 31 oxides and halides of Zn, Cd, Ga, In, Ge, Sn or Sb, HSE06's gap was nearly always narrower than the measured one, by 0.55 eV on average."}, "notes": ["Whether the gap is direct is left open, since the calculated cell is nearly 4 copies of a smaller one, whose bands it folds together.", "The change that spin–orbit coupling makes to the gap is from HSE06 made self-consistent with it.", "If this is a halide perovskite, its gap with the coupling is far too narrow: in our tests by 0.5 eV with germanium, and in static cubic cells by 1.1 to 2.1 with tin and 1.5 with lead."], "values": {"band_gap_eV": 2.38, "gap_type": null, "least_direct_gap_eV": null, "band_gap_with_spin_orbit_eV": 2.07}, "structure": {"cell": {"a": 10.986}, "sites": [["Cs", "8c", 0.25, 0.25, 0.25], ["Ca", "2a", 0, 0, 0], ["Sn", "6b", 0, 0.5, 0.5], ["Cl", "12d", 0.25, 0, 0.5], ["Cl", "12e", 0.2454, 0, 0]], "relaxed_in": "r²SCAN+rVV10", "starting_structure": "a calculated one from the Alexandria database"}, "ground_state": {"method": "r²SCAN+rVV10", "program": "dft", "energy_above_hull_meV_per_atom": 30, "band_gap_eV": 1.96, "band_gap_with_spin_orbit_eV": 1.66, "magnetic_order": "none"}, "run_times": {"this_property": ["HSE06 single point with band energies (20 atoms, 3×3×3 k-mesh, bands at 2 k-points): 65 s on 16 vCPUs (Intel Xeon).", "HSE06 single point (20 atoms, 2×2×2 k-mesh): 31 s on 16 vCPUs (Intel Xeon).", "HSE06+SOC single point (20 atoms, 2×2×2 k-mesh): 80 s on 16 vCPUs (Intel Xeon).", "Together these used 47 vCPU-minutes."]}}